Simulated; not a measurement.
{"formula": "ZnSnSb2", "space_group": "I-42d", "property": "phonon-limited carrier mobility", "of": {"carriers": "holes"}, "method": {"name": "An attempt at the Boltzmann equation with all phonons and electron–phonon matrix elements in PBEsol at the structure given", "program": "ABINIT 10.8.3"}, "notes": ["The remaining notes are on the crystal's structure and ground state.", "With spin–orbit coupling a gap in r²SCAN+rVV10 is usually too narrow, so it needn't be nearer the real one than the gap without."], "caution": "Some of these results are doubtful; see the notes after them.", "structure": {"cell": {"a": 6.28, "c": 12.601}, "sites": [["Zn", "4a", 0, 0, 0], ["Sn", "4b", 0, 0, 0.5], ["Sb", "8d", 0.2233, 0.25, 0.125]], "relaxed_in": "r²SCAN+rVV10", "starting_structure": "a calculated one from the Materials Project"}, "values": {"drift_mobility_300K_cm2_per_V_s": null}, "ground_state": {"method": "r²SCAN+rVV10", "program": "our DFT code", "energy_above_hull_meV_per_atom": 0, "magnetic_order": "none"}, "notes_on_the_results": {"notes": ["No value is given, since we calculate the scattering in PBEsol, in which this crystal's valence and conduction bands overlap or lie under 0.1 eV apart, or else meet once spin–orbit coupling is added.", "The remaining notes are on the crystal's structure and ground state.", "In r²SCAN+rVV10, a gap as narrow as this crystal's is often half the real one, or less."], "on_the_method": {"known_error": "It leaves out defects, dopants, polarons and two-phonon scattering, and our tests, in which ten mobilities came out 0.7 to 3.2 times those measured, had no run that failed a check, as this one did."}}, "run_times": {"this_property": ["ABINIT, PBEsol search for band valleys with its ground state (8 atoms): 5.8 min on 32 vCPUs (AMD EPYC)."]}}